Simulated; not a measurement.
{"molecule": "AsMe3", "what": "The cross section and rate for the ionisation of trimethylarsine by electrons, with its polarisability, in the gas", "formula": "C3H9As", "ligands": {"Me": "methyl"}, "about": "Each species is calculated as one molecule in vacuum, in its lowest form found. Molecules are chosen to fill series, and some have never been made.", "series": ["The ions of MMe3, in the gas", "The ions of AsMe2X, in the gas", "The ions of AsX3, in the gas", "The ions of AsH₃₋ₙMeₙ, in the gas", "The ions of AsMeₙ, in the gas", "The ions of AsMe₃₋ₙ(iPr)ₙ, in the gas", "The ions of AsMe₃₋ₙ(NCO)ₙ, in the gas", "The ions of AsMe₃₋ₙ(NHMe)ₙ, in the gas", "The ions of AsMe₃₋ₙ(SMe)ₙ, in the gas"], "method": {"structure": "The lowest form found of the neutral, a singlet, from starts that the learned potential OrbMol-v2 proposed. It was relaxed in ωB97X-D3(BJ), in PySCF.", "cross_section": "The binary-encounter-Bethe (BEB) model of Kim and Rudd (Phys. Rev. A 50, 3954), a formula with no fitted constant, on the binding and kinetic energies of Hartree–Fock orbitals from PySCF 2.15.1. Those are in def2-TZVP. The level with the largest share (96%) of the orbital that ωB97X-D3(BJ)'s ion lacks is moved to ωB97M-V's vertical ionisation energy, as is any that lies above that, and the others keep Hartree–Fock's energies, which are often too deep. The rates depend strongly on those levels, so they're rougher than the peak. It's the total over all the ions that a collision gives, but leaves out excitation followed by autoionisation. Orbitals of like energies are listed together. Atoms beyond Ne have that basis uncontracted, and SBKJC core potentials, after Huo and Kim (Chem. Phys. Lett. 319, 576). Ionisation from those cores is left out.", "on_G₀W₀'s_levels": "The same sum, on ωB97X-D3(BJ)'s orbitals in that basis, with their binding energies from PySCF's G₀W₀ (density-fitted, by analytic continuation), and with no level moved. Each estimates a band of the photoelectron spectrum, without spin–orbit coupling, though beyond about 20 eV a real band often breaks up into satellites. Levels that DFT puts deeper than 40 eV only keep DFT's energies, and are marked so. A level's make-up is Löwdin's, in the free atoms' orbitals.", "dipole_and_polarisability": "ωB97M-V without its VV10 term, in PySCF, with all electrons in x2c-TZVPPall and diffuse functions. The polarisability is the electronic part alone, from the dipole in small static fields."}, "checks_against_measurements": ["On 13 measured peak cross sections of main-group molecules (etchants, CO2 and halides of Si, Ga, Ge and Sn), BEB on Hartree–Fock's levels is off by a mean of 1.54 Å² (20.6%), and it misses the limits that were set beforehand (20% in values, 50% in their differences, and 85% of those with the right sign). Its mean signed error is -9.8%, and its largest is 3.71 Å². Its differences between related molecules are 38% off, and 10 of the 11 that are clearly not zero have the right sign. On those 13, BEB on G₀W₀'s levels is off by 22.7%, and misses the limits too. On 7 more (alcohols, oxides of nitrogen and C2H2), which are too few to judge, the two are off by 12.5% and 20.6%, or 16.1% and 19.5% with a rough value for SiMe4.", "The rates, and the cross sections away from the peak, aren't checked.", "On 240 measured photoelectron bands up to 20 eV, of 50 small closed-shell molecules with no metal (matched in order), G₀W₀ is off by a mean of 0.24 eV (1.6%) and at most 1.0 eV, which passes the limit of 3% that was set beforehand. On 58 measured first bands of closed shells, many with heavy atoms, G₀W₀ is off by a mean of 0.15 eV (1.3%) and at most 0.5 eV, which passes the limit of 3% that was set beforehand. Radicals' aren't checked.", "On 16 measured polarisabilities (of hydrides, halides, three metallocenes and OsO4), ωB97M-V is off by a mean of 0.31 Å³ (3.6%), which passes the limit of 6% that was set beforehand, as do its trends. It had no case like this one, so this counts as unchecked."], "vertical_ionisation_energy_eV": {"ωB97M-V": 8.6, "PBE0-D3(BJ)": 8.52, "r²SCAN-D4": 8.51, "B2GP-PLYP-D3(BJ)": 8.58, "CCSD(T)": 8.67}, "Hartree–Fock_orbitals_[binding_eV,kinetic_eV,electrons]": [[8.9, 19.1, 2, "moved to the ionisation energy"], [11.6, 27.0, 4], [14.7, 26.6, 6], [15.5, 24.2, 4], [15.9, 22.8, 2], [19.4, 20.1, 2], [25.1, 33.3, 4], [27.2, 25.5, 2], [305.3, 435.9, 6]], "BEB_cross_section_Å²": {"10 eV": 0.363, "12 eV": 0.93, "15 eV": 2.18, "20 eV": 5.18, "30 eV": 9.35, "50 eV": 12.5, "70 eV": 13.0, "100 eV": 12.4, "200 eV": 9.5, "500 eV": 5.42, "1000 eV": 3.25}, "its_peak": {"eV": 68, "Å²": 13.0}, "BEB_rate_coefficient_for_Maxwellian_electrons_m³_per_s": {"kT = 2 eV": {"value": 5e-16, "with_the_methods'_highest_and_lowest_ionisation_energies": [4.8e-16, 5.3e-16]}, "kT = 3 eV": {"value": 3.4e-15, "with_the_methods'_highest_and_lowest_ionisation_energies": [3.3e-15, 3.5e-15]}, "kT = 5 eV": {"value": 2e-14, "with_the_methods'_highest_and_lowest_ionisation_energies": [1.9e-14, 2e-14]}, "kT = 10 eV": {"value": 9.6e-14, "with_the_methods'_highest_and_lowest_ionisation_energies": [9.5e-14, 9.7e-14]}}, "on_G₀W₀'s_levels": {"G₀W₀_levels_[binding_eV,kinetic_eV,electrons,make-up]": [[8.7, 20.2, 2, "61% As 4p"], [11.1, 27.8, 4, "61% C 2p, 23% As 4p"], [13.9, 27.1, 6, "59% C 2p, 38% H 1s"], [14.6, 24.4, 4, "59% C 2p, 33% H 1s"], [14.9, 22.9, 2, "58% C 2p, 33% H 1s"], [17.6, 21.3, 2, "38% C 2p, 35% As 4s"], [22.2, 34.2, 4, "52% C 2s, 38% H 1s"], [23.6, 24.9, 2, "43% C 2s, 27% H 1s"], [279.4, 435.5, 6, "99% C 1s", "DFT's"]], "BEB_cross_section_Å²": {"10 eV": 0.302, "12 eV": 0.973, "15 eV": 2.49, "20 eV": 5.91, "30 eV": 10.5, "50 eV": 13.8, "70 eV": 14.2, "100 eV": 13.4, "200 eV": 10.3, "500 eV": 5.83, "1000 eV": 3.48}, "its_peak": {"eV": 66, "Å²": 14.2}, "BEB_rate_coefficient_for_Maxwellian_electrons_m³_per_s": {"kT = 2 eV": 5.1e-16, "kT = 3 eV": 3.7e-15, "kT = 5 eV": 2.2e-14, "kT = 10 eV": 1.1e-13}, "agreement": "Its first level, at 8.74 eV, is 2% above ωB97M-V's vertical ionisation energy. Its peak is 9% above that on Hartree–Fock's levels, and its rate at kT = 3 eV is 8% above theirs."}, "in_ωB97M-V": {"dipole_moment_D": 0.86, "mean_polarisability_Å³": 11.0}, "atoms_in_ωB97X-D3(BJ)_Å": "As 0.000 0.000 0.000; C -1.126 -1.601 0.029; H -1.344 -1.953 -0.991; H -2.072 -1.376 0.543; H -0.614 -2.401 0.584; C -1.047 1.010 -1.309; H -1.991 1.341 -0.850; H -0.485 1.903 -1.621; H -1.273 0.398 -2.195; C 1.354 -0.677 -1.241; H 2.014 0.146 -1.551; H 0.888 -1.121 -2.134; H 1.967 -1.439 -0.738", "run_times": ["ωB97X-D3(BJ) relaxations of a neutral species, with its vibrations, and its single points in four functionals and with spin–orbit coupling, and its ions at that structure, its Hartree–Fock orbitals and its dipole in small fields, in PySCF (13 atoms): 359 s on 4 vCPUs (AMD EPYC).", "ωB97X-D3(BJ) single points of a neutral and its cation, with the neutral's Hartree–Fock orbitals and G0W0 levels, in PySCF (13 atoms): 57 s on 4 vCPUs (AMD EPYC)."]}